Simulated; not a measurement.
{"formula": "Cu2Ga2Se3S", "space_group": "C2", "property": "Seebeck coefficient against doping and temperature", "of": {"carriers": "holes"}, "method": {"name": "Boltzmann equation at a constant relaxation time, on HSE06's bands with spin–orbit coupling, as our own script fitted them to its levels and r²SCAN's", "program": "The DFT code and BoltzTraP2 26.3.1", "known_error": "In our tests on 16 doped crystals with gaps under 1 eV in r²SCAN, it missed 66 measured coefficients by 20 μV/K in the median, and nine in ten by under 70."}, "notes": ["BoltzTraP2 interpolated the bands from 359 k-points that symmetry leaves distinct, and misses further points near the edges by about 1 meV.", "Each mass is that of one parabolic band with as many holes and the same conductivity or Seebeck coefficient.", "The values without an axis are for grains of all orientations side by side. In so low a symmetry the axes are the conductivity's principal ones, which are found anew at each doping and temperature.", "While one sign of carrier conducts, the coefficient depends on how the relaxation time changes with energy, and not on its length. The second set of values has scattering in proportion to the density of states, which in doped crystals missed measurements by more, nearly always falling short, and sometimes had the wrong sign.", "Doping only moves the Fermi level in the static crystal's bands, which is crude at 10²¹ per cm³. Phonon drag and polarons are left out, and whether the crystal can be so doped or so heated isn't calculated.", "The remaining notes are on the crystal's structure and ground state.", "r²SCAN puts Cu's and Ag's filled d levels too high, so such a compound's gap is typically 0.6 to 1.1 eV too narrow, and can close."], "caution": "Some of these results are doubtful; see the notes after them.", "values": {"net_doping_per_cm3": [1e+18, 1e+19, 1e+20, 1e+21], "seebeck_coefficient_microvolt_per_K": {"300 K": [452, 267, 137, 58], "600 K": [611, 416, 240, 109], "900 K": [696, 499, 309, 148]}, "seebeck_coefficient_with_scattering_by_density_of_states_microvolt_per_K": {"300 K": [346, 162, 51, 23], "600 K": [481, 287, 125, 45], "900 K": [567, 371, 190, 68]}, "seebeck_coefficient_by_axis_microvolt_per_K": {"best conducting": {"300 K": [430, 245, 122, 54], "600 K": [589, 394, 223, 102], "900 K": [679, 482, 294, 142]}, "second": {"300 K": [475, 287, 141, 60], "600 K": [621, 425, 245, 110], "900 K": [701, 504, 312, 148]}, "third": {"300 K": [480, 296, 159, 62], "600 K": [639, 443, 261, 114], "900 K": [715, 518, 325, 154]}}, "conductivity_over_relaxation_time_1e18_per_ohm_m_s": {"300 K": [0.048, 0.46, 3.9, 34], "600 K": [0.039, 0.38, 3.6, 33], "900 K": [0.035, 0.35, 3.4, 31]}, "conductivity_over_relaxation_time_by_axis_1e18_per_ohm_m_s": {"best conducting": {"300 K": [0.076, 0.71, 5.1, 37], "600 K": [0.051, 0.5, 4.5, 36], "900 K": [0.042, 0.42, 4.0, 33]}, "second": {"300 K": [0.038, 0.38, 3.6, 33], "600 K": [0.035, 0.35, 3.4, 32], "900 K": [0.033, 0.33, 3.2, 30]}, "third": {"300 K": [0.029, 0.28, 2.8, 31], "600 K": [0.029, 0.29, 3.0, 31], "900 K": [0.029, 0.29, 3.0, 29]}}, "undoped_seebeck_coefficient_microvolt_per_K": {"900 K": -550}, "undoped_seebeck_coefficient_with_scattering_by_density_of_states_microvolt_per_K": {"900 K": -843}, "undoped_seebeck_coefficient_by_axis_microvolt_per_K": {"best conducting": {"900 K": -500}, "second": {"900 K": -592}, "third": {"900 K": -559}}, "undoped_conductivity_over_relaxation_time_1e18_per_ohm_m_s": {"900 K": 0.00039}, "undoped_conductivity_over_relaxation_time_by_axis_1e18_per_ohm_m_s": {"best conducting": {"900 K": 0.0004}, "second": {"900 K": 0.00039}, "third": {"900 K": 0.00037}}, "undoped_carriers_of_each_sign_per_cm3": {"900 K": 2000000000000000.0}, "fermi_level_below_the_valence_band_top_eV": {"300 K": [-0.06, 0.0, 0.09, 0.27], "600 K": [-0.21, -0.09, 0.05, 0.25], "900 K": [-0.39, -0.21, -0.02, 0.22]}, "conductivity_mass_in_electron_masses": {"300 K": [0.59, 0.62, 0.73, 0.83], "600 K": [0.73, 0.74, 0.77, 0.86], "900 K": [0.81, 0.82, 0.83, 0.92]}, "seebeck_mass_in_electron_masses": {"300 K": [0.72, 0.78, 1.2, 2.0], "600 K": [1.2, 1.3, 1.4, 2.0], "900 K": [1.6, 1.6, 1.7, 2.0]}, "highest_power_factor_over_relaxation_time_1e10_W_per_m_K2_s": {"300 K": 12, "600 K": 38, "900 K": 67}, "doping_at_that_power_factor_per_cm3": {"300 K": 9e+20, "600 K": 1e+21, "900 K": 1e+21}, "seebeck_coefficient_at_that_power_factor_microvolt_per_K": {"300 K": 63, "600 K": 109, "900 K": 148}, "with_a_coefficient_of_at_least_100_microvolt_per_K": {"highest_power_factor_over_relaxation_time_1e10_W_per_m_K2_s": {"300 K": 9.5}, "doping_at_that_power_factor_per_cm3": {"300 K": 3e+20}, "seebeck_coefficient_at_that_power_factor_microvolt_per_K": {"300 K": 100}}, "gap_of_these_bands_eV": 1.51}, "structure": {"cell": {"a": 12.236, "b": 5.542, "c": 5.526, "beta": 116.53}, "sites": [["Cu", "4c", 0.1177, 0, 0.8518], ["Ga", "4c", 0.1232, 0.4804, 0.3787], ["Se", "2a", 0, 0.7396, 0], ["Se", "4c", 0.2502, 0.735, 0.7568], ["S", "2b", 0, 0.2409, 0.5]], "relaxed_in": "r²SCAN", "starting_structure": "a calculated one from the Open Quantum Materials Database"}, "ground_state": {"method": "r²SCAN", "program": "dft", "energy_above_hull_meV_per_atom": 4, "magnetic_order": "none"}, "notes_on_the_results": {"notes": ["The bands are r²SCAN's, corrected by a fit to HSE06's own levels at 39 k-points. Near the edges the fit misses a point that is left out of it by about 5 meV, on average.", "The bands have a gap of 1.51 eV, against a gap of 0.72 eV in r²SCAN with spin–orbit coupling.", "Within 0.3 eV of their top, the valence bands have maxima at Γ (one valley), at Γ (one valley, 0.08 eV lower) and at Γ (one valley, 0.24 eV lower). Near the valence band's top the fit misses one of HSE06's own levels by 25 meV, so a valley there may be only the fit's, and the holes' masses and coefficients may be well off.", "The undoped values hang on the gap, and the coefficient above all on the assumption that electrons and holes have the same relaxation time. At 900 K they hold only for a perfect crystal, since a real one's defects can outnumber so few carriers. At 900 K the coefficient can be tens of μV/K off, since the sums count no state over 18 kT from the Fermi level. At 300 and 600 K the gap is too wide for the sums to give them.", "The highest power factor is sought among the dopings of 10¹⁷ to 10²¹ per cm³ that give the coefficient the carriers' own sign, and leave the Fermi level within 0.5 eV of the gap. At 600 and 900 K it is still rising at one of those limits. At 300 K its coefficient is under 100 μV/K in size, so the carriers' own conduction of heat would leave a poor thermoelectric."]}, "run_times": {"this_property": ["r²SCAN+SOC single point with band energies, 8 runs (8 atoms, 135 k-points): from 20 s (bands at 14 k-points) to 44 s (bands at 96 k-points) on 16 vCPUs (AMD EPYC), summing to 4.1 min.", "Gaussian-process model of a hybrid's correction to the bands, 3 runs: 1 to 2 s each on 4 vCPUs (AMD EPYC), summing to 5 s.", "HSE06+SOC single point with band energies, 2 runs (8 atoms, 24 k-points, light settings): 2.2 min (bands at 12 k-points) and 3.4 min (bands at 18 k-points) on 16 vCPUs (AMD EPYC).", "BoltzTraP2, band interpolation and Boltzmann transport (8 atoms, 12 bands, 359 irreducible k-points): 31 s on 4 vCPUs (AMD EPYC).", "BoltzTraP2, band interpolation and search for valleys (8 atoms, 12 bands, 359 irreducible k-points): 27 s on 4 vCPUs (AMD EPYC).", "Together these used 2.6 vCPU-hours."]}}